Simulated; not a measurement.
{"reaction": "YCp3(NMe3) → YCp3 + NMe3", "what": "Loss of NMe3 from tris(cyclopentadienyl)(trimethylamine)yttrium as a neutral molecule, in the gas", "ligands": {"Cp": "cyclopentadienyl", "NMe3": "trimethylamine"}, "about": "Each species is calculated as one uncharged molecule in vacuum, in its lowest form found, whatever its form in a real solid, liquid or vapour. Molecules are chosen to fill series, and some have never been made.", "series": ["Loss of L from YCp3L as a neutral molecule, in the gas"], "method": {"program": "The DFT code, in Gaussian basis sets, with all electrons and scalar relativity (X2C).", "structures": "Shapes, conformers and spins were searched with the learned potential OrbMol-v2. The lowest few of each spin were then relaxed in PBE0-D3(BJ), which also gave the harmonic vibrations. That used x2c-TZVPPall on C and H, and the energies' basis on other atoms.", "energies": "Single points on those structures, each with a search for lower electronic states, in x2c-TZVPPall (quadruple zeta from K on) with added diffuse functions, and with no counterpoise correction. Open shells are unrestricted, and so is a singlet where that lowers it. Each species has the spin that is lowest in ωB97M-V, which is the main method. ωB97M(2) is a double hybrid.", "thermal_terms": "An ideal gas at 1 bar, of rigid rotors with PBE0-D3(BJ)'s unscaled harmonic vibrations. The entropy of modes under about 100 cm⁻¹ is damped by Grimme's formula. Only one conformer counts, so entropies and free energies of floppy molecules are rough. All the methods share these terms, and the spin–orbit shift.", "charges_and_bond_orders": "Intrinsic charges and spin populations come from the DFT code's own form of intrinsic atomic orbitals, and bond orders are Wiberg–Mayer indices in similar orbitals.", "spin_orbit_coupling": "Its shift is that of self-consistent two-component PBE0, in a triple-zeta basis with spin–orbit core potentials on heavy atoms. A light degenerate radical has its first-order lowering instead, and a free F, Cl or Br atom has its hydride's shift plus that lowering (an atom's from the DFT code's built-in PBE atom)."}, "check_against_measurements": "This reaction counts as unchecked, as the check had too few cases like it. On 25 measured binding enthalpies of neutral ligands (mostly CO on transition metals, and amines and ethers on group 13), ωB97M-V is off by a mean of 13 kJ/mol (12%), and misses the marks that were set beforehand.", "check_of_the_search": "Of 139 random reactions that were searched again, with 2.5 times the effort and other random starts, 0 of 263 species and 2 of 32 saddles came out over 4 kJ/mol lower. The largest fall in a barrier was 41 kJ/mol (13%). The reaction enthalpies moved by a mean of 0.1 kJ/mol (0.04%). That leaves out 1 whose repeat hadn't ended.", "products_less_reactants": {"enthalpy_at_298_K_kJ_per_mol": {"ωB97M-V": 64.2, "PBE0-D3(BJ)": 52.3, "r²SCAN-D4": 54.8, "ωB97M(2)": 62.6}, "agreement": "The 4 values agree on its sign. They span 12 kJ/mol, or 19% of ωB97M-V's.", "its_parts_kJ_per_mol": {"ωB97M-V electronic energy": 73.8, "spin–orbit shift": 0.0, "PBE0-D3(BJ) zero-point energy": -9.6, "heating to 298 K": 0.1}, "PBE0-D3(BJ)_entropy_at_298_K_J_per_mol_K": 174, "ωB97M-V_Gibbs_energy_at_1_bar_kJ_per_mol": {"298 K": 12, "500 K": -23, "700 K": -56}, "D3(BJ)_dispersion's_part_of_PBE0's_value_kJ_per_mol": 36.7}, "the_broken_bond_in_PBE0-D3(BJ)": {"ligand": "NMe3", "distances_Å": {"Y–N": 2.731}, "bond_order": 0.27, "relaxed_force_constant_N_per_m": 32, "ligand's_intrinsic_charge_e": 0.15, "ligand's_Bader_charge_e": 0.03, "electronic_energy_to_part_the_unrelaxed_fragments_kJ_per_mol": 97, "their_relaxation_afterwards_kJ_per_mol": {"the rest": -30, "the ligand": -6}}, "ceilings_on_the_rate": {"method": "A rough ceiling, as no path was searched: the equilibrium constant, times the rate at which the two products would rejoin if every collision of hard spheres 5 Å across did so, and at most kT/h. A barrier to rejoining, a change of spin or the need to line up makes the real rate lower, perhaps by powers of ten. It's the forward rate alone, in the high-pressure limit, so a small molecule at a reactor's pressure can be far slower, and a surface far faster. The rates aren't checked against measurements, and an error of 10 kJ/mol changes one 8-fold at 300 °C. The methods share their entropies, whose error can be tenfold too, and isn't in the spread.", "200 °C": {"log10_of_the_rate_per_s": {"ωB97M-V": 11.7, "PBE0-D3(BJ)": 13.0, "r²SCAN-D4": 12.8, "ωB97M(2)": 11.9}, "spread_across_methods_in_powers_of_ten": 1.3, "at the cap that kT/h sets": ["PBE0-D3(BJ)"], "in_ωB97M-V": {"set_by": "the products' parting", "ΔH_kJ_per_mol": 62, "log10_of_the_prefactor_of_exp(−ΔH/RT)_per_s": 18.5}}, "300 °C": {"log10_of_the_rate_per_s": {"ωB97M-V": 12.9, "PBE0-D3(BJ)": 13.1, "r²SCAN-D4": 13.1, "ωB97M(2)": 13.0}, "spread_across_methods_in_powers_of_ten": 0.2, "at the cap that kT/h sets": ["PBE0-D3(BJ)", "r²SCAN-D4"], "in_ωB97M-V": {"set_by": "the products' parting", "ΔH_kJ_per_mol": 60, "log10_of_the_prefactor_of_exp(−ΔH/RT)_per_s": 18.4}}, "400 °C": "In every method it's at the cap that kT/h sets, 10^13.1 per s, so the energies don't limit it."}, "species": [{"species": "YCp3(NMe3)", "name": "tris(cyclopentadienyl)(trimethylamine)yttrium", "formula": "C18H24NY", "spin": "singlet", "starts_relaxed": {"by the learned potential": 48, "by DFT, until clearly higher": 1}, "in_PBE0-D3(BJ)": {"bonds_to_the_centre": [{"ligand": "Cp", "count": 3, "binds": "by 5 of its 5 possible donor atoms", "distances_Å": {"Y–C": [2.691, 2.696, 2.715, 2.747, 2.747]}, "sum_of_those_bonds'_orders": 0.95, "ligand's_intrinsic_charge_e": -0.45}, {"ligand": "NMe3", "count": 1, "distances_Å": {"Y–N": 2.731}, "bond_order": 0.27, "relaxed_force_constant_N_per_m": 32, "ligand's_intrinsic_charge_e": 0.15}], "angles_degrees": {"Cp–Y–Cp": [117], "Cp–Y–N": [100]}, "centre's_charge_e": {"intrinsic": 1.2, "Bader": 1.97}, "dipole_moment_D": 3.97, "highest_filled_level_eV": -5.34, "orbital_gap_eV": 4.92, "zero_point_energy_kJ_per_mol": 986.8, "entropy_at_298_K_J_per_mol_K": 597, "strongest_harmonic_infrared_bands_[cm⁻¹,km/mol]": [[259, 61], [779, 131], [795, 544], [1041, 87], [3003, 203]], "atoms_Å": "Y 0.000 0.000 0.000; C -1.234 -2.073 1.314; C -2.033 -1.838 0.188; C -1.290 -2.186 -0.964; C -0.034 -2.641 -0.537; C 0.015 -2.547 0.868; H -1.523 -1.905 2.339; H -3.064 -1.519 0.207; H -1.637 -2.143 -1.986; H 0.762 -2.998 -1.171; H 0.850 -2.831 1.492; C 0.533 0.816 -2.569; C 1.027 -0.492 -2.502; C 2.107 -0.502 -1.598; C 2.300 0.816 -1.139; C 1.318 1.631 -1.721; H -0.262 1.152 -3.217; H 0.637 -1.343 -3.039; H 2.711 -1.358 -1.334; H 3.069 1.137 -0.455; H 1.205 2.695 -1.573; C 1.649 0.727 2.002; C 1.184 1.965 1.517; C -0.181 2.058 1.812; C -0.568 0.886 2.502; C 0.571 0.076 2.634; H 2.662 0.357 1.943; H 1.770 2.706 0.996; H -0.808 2.914 1.612; H -1.551 0.667 2.890; H 0.616 -0.880 3.128; C -1.891 2.732 -1.192; N -2.235 1.377 -0.755; C -3.181 1.486 0.356; C -2.915 0.703 -1.863; H -1.267 2.692 -2.080; H -1.344 3.251 -0.409; H -2.801 3.301 -1.427; H -4.106 1.980 0.026; H -2.745 2.069 1.163; H -3.427 0.498 0.738; H -2.228 0.564 -2.695; H -3.772 1.299 -2.206; H -3.274 -0.272 -1.545"}}, {"species": "YCp3", "name": "tris(cyclopentadienyl)yttrium", "formula": "C15H15Y", "spin": "singlet", "starts_relaxed": {"by the learned potential": 32, "by DFT, until clearly higher": 1}, "in_PBE0-D3(BJ)": {"bonds_to_the_centre": [{"ligand": "Cp", "count": 3, "binds": "by 5 of its 5 possible donor atoms", "distances_Å": {"Y–C": [2.656, 2.656, 2.673, 2.674, 2.71]}, "sum_of_those_bonds'_orders": 0.99, "ligand's_intrinsic_charge_e": -0.42}], "angles_degrees": {"Cp–Y–Cp": [120]}, "centre's_charge_e": {"intrinsic": 1.26, "Bader": 1.95}, "dipole_moment_D": 0.0, "highest_filled_level_eV": -5.59, "orbital_gap_eV": 4.24, "zero_point_energy_kJ_per_mol": 661.1, "entropy_at_298_K_J_per_mol_K": 484, "strongest_harmonic_infrared_bands_[cm⁻¹,km/mol]": [[229, 22], [281, 79], [793, 476], [804, 174], [1041, 89]], "atoms_Å": "Y 0.000 0.000 0.000; C 0.052 1.535 2.188; C -0.805 2.228 1.315; C -0.048 2.664 0.214; C 1.295 2.279 0.428; C 1.357 1.582 1.646; H -0.228 1.089 3.132; H -1.864 2.375 1.453; H -0.419 3.237 -0.625; H 2.125 2.491 -0.228; H 2.243 1.162 2.096; C -2.144 -0.526 -1.505; C -2.591 0.342 -0.482; C -2.529 -0.355 0.735; C -2.044 -1.657 0.468; C -1.835 -1.766 -0.918; H -2.096 -0.293 -2.560; H -2.926 1.358 -0.619; H -2.809 0.028 1.704; H -1.906 -2.444 1.195; H -1.474 -2.639 -1.436; C 1.263 -2.271 -0.556; C 2.141 -1.571 0.303; C 2.639 -0.459 -0.398; C 2.040 -0.441 -1.670; C 1.200 -1.574 -1.773; H 0.740 -3.185 -0.316; H 2.419 -1.867 1.305; H 3.338 0.268 -0.017; H 2.227 0.284 -2.449; H 0.621 -1.854 -2.639"}}, {"species": "NMe3", "name": "trimethylamine", "formula": "C3H9N", "smiles": "CN(C)C", "spin": "singlet"}], "run_times": ["search over shapes, conformers and spins, with the learned potential OrbMol-v2, 3 runs (13 to 44 atoms): 18 to 254 s each on 4 vCPUs (AMD EPYC, Intel Xeon).", "PBE0-D3(BJ) relaxations and vibrations, in the DFT code (44 atoms): 503 s on 32 vCPUs (AMD EPYC).", "single points in four functionals, with PBE0's charges and bond orders, in the DFT code (44 atoms): 312 s on 32 vCPUs (AMD EPYC).", "PBE0-D3(BJ) relaxations and vibrations, in the DFT code (31 atoms): 228 s on 16 vCPUs (AMD EPYC).", "single points in four functionals, with PBE0's charges and bond orders, in the DFT code (31 atoms): 197 s on 16 vCPUs (AMD EPYC).", "PBE0-D3(BJ) relaxations and vibrations, in the DFT code (13 atoms): 19 s on 4 vCPUs (AMD EPYC).", "single points in four functionals, with PBE0's charges and bond orders, in the DFT code (13 atoms): 40 s on 4 vCPUs (AMD EPYC).", "PBE0 single points without and with spin–orbit coupling, in the DFT code, 2 runs (31 to 44 atoms): 23 to 82 s each on 16 vCPUs (AMD EPYC).", "PBE0 single points without and with spin–orbit coupling, in the DFT code (13 atoms): 5 s on 4 vCPUs (AMD EPYC).", "PBE0-D3(BJ) single points of the two unrelaxed fragments, in the DFT code (31 atoms): 37 s on 16 vCPUs (AMD EPYC)."]}